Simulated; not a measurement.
{"formula": "EuAg2SiSe4", "space_group": "I222", "property": "magnetic ground state among collinear orders", "method": {"name": "r²SCAN+rVV10", "program": "dft", "known_error": "On compounds whose moments are Eu's in our tests, it told rightly whether a magnet has a net moment or is an antiferromagnet in 40 of 65, gave a net moment to 25 of the 51 antiferromagnets, and gave moments to all 6 that have no magnetic order. Its competing phases and elements may have used any of our builds. Put on one zero, their energies agreed within 0.13 meV per atom in nine of ten, but about one magnetic run in fifty ended in another state."}, "notes": ["The moments are spins alone, and a site's is that within a sphere whose radius is about 0.4 of its atom's shortest bond.", "r²SCAN can make the volume of a compound of divalent Eu 5% too small.", "r²SCAN puts europium's filled 4f states too high, so the real gap may be much wider than r²SCAN's."], "caution": "Some of these results are doubtful; see the notes after them.", "structure": {"cell": {"a": 7.055, "b": 7.094, "c": 7.706}, "sites": [["Ag", "4i", 0, 0, 0.1919], ["Eu", "2b", 0.5, 0, 0], ["Si", "2d", 0, 0.5, 0], ["Se", "8k", 0.1914, 0.3133, 0.1647]], "relaxed_in": "r²SCAN+rVV10", "starting_structure": "a calculated one, made by putting other elements into a structure from the Materials Project or the Crystallography Open Database and relaxing it with the learned potential PET-OMat"}, "values": {"magnetic_order": "antiferromagnetic", "kind_of_order_is_decided_in_this_method": false, "net_moment_μB_per_formula_unit": 0.0, "site_moments_μB": {"Eu": [6.91, -6.91]}, "list_of_orders": [{"order": "the ground state's order (spins opposed in all of the Eu–Eu pairs at 6.31 Å, none at 7.05 Å and none at 7.09 Å)", "energy_meV_per_magnetic_atom": -0.8}, {"order": "spins opposed in half of the Eu–Eu pairs at 6.31 Å, all at 7.05 Å and all at 7.09 Å", "energy_meV_per_magnetic_atom": -0.4}, {"order": "spins opposed in half of the Eu–Eu pairs at 6.31 Å, none at 7.05 Å and all at 7.09 Å", "energy_meV_per_magnetic_atom": -0.2}, {"order": "spins opposed in half of the Eu–Eu pairs at 6.31 Å, all at 7.05 Å and none at 7.09 Å", "energy_meV_per_magnetic_atom": -0.2}, {"order": "parallel spins", "energy_meV_per_magnetic_atom": 0}]}, "ground_state": {"method": "r²SCAN+rVV10", "program": "dft", "energy_above_hull_meV_per_atom": 36}, "notes_on_the_results": {"notes": ["By their coarse meshes of k-points, the list's energies can be several meV off.", "The lowest orders that were compared lie within 1 meV per magnetic atom of each other, so in this method the crystal would order only below about 10 K, if at all, unless other pairs of spins couple more strongly.", "The magnetic order is undecided, since the lowest states are too close to rank with confidence. One of them has a net moment of 7.0 μB per formula unit, and the values are for another. Spins are opposed in all of the Eu–Eu pairs at 6.31 Å and in none at 7.05 Å. The spins form alternating (001) layers, 3.9 Å apart. The pairs that Se bridges at over 140° are Eu–Se–Eu at 6.31 Å (148°), all opposed. With its spins parallel, the net moment is 7.00 μB per formula unit, which counts the spin outside the spheres too.", "This is the lowest state found from five collinear starts. The list's distances and energies, per Eu, are from rougher runs with fewer k-points, on the structure relaxed from parallel spins. With the full k-points, and relaxed only where that promised a gain, this state lies 0.8 meV per Eu below parallel spins. Relaxing this order promised next to no gain, so its structure is the one to which the parallel start relaxed."]}}